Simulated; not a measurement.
{"formula": "La5MgIn4", "space_group": "P4/mmm", "property": "Bader charges", "method": {"name": "r²SCAN, with Bader's analysis of the density", "program": "our DFT code", "known_error": "In our tests on over 100 crystals, our DFT code's and VASP's mean charges of an element differed by 0.01 e in the median, and by about 0.3 e at most, in perchlorates, where our DFT code's match a calculation with all the electrons."}, "notes": ["Sites are numbered by element in the order of the structure's list, and are given only where an element's atoms differ by 0.05 e or more.", "A Bader charge is not an oxidation state: in a salt it's usually smaller, and in an alloy it also counts how the atoms share the space.", "Our own script averages the atoms' charges, and gives any maximum of the density on a bond between two like atoms of a non-metal or metalloid to those atoms.", "Electrons between the atoms, as in an electride, count as an atom's unless the density has a maximum there."], "caution": "The crystal's structure or ground state is in some doubt; see the notes after the results.", "values": {"mean_charges_e": {"La": 1.12, "Mg": -0.54, "In": -1.26}, "charges_of_unlike_sites_e": {"La1": 1.2, "La2": 1.2, "La3": 1.0, "In1": -1.2, "In2": -1.32}, "mean_basin_volumes_Å3": {"La": 27.5, "Mg": 29.1, "In": 36.4}}, "structure": {"cell": {"a": 3.959, "c": 19.907}, "sites": [["La", "1a", 0, 0, 0], ["La", "2g", 0, 0, 0.1995], ["La", "2g", 0, 0, 0.3983], ["Mg", "1d", 0.5, 0.5, 0.5], ["In", "2h", 0.5, 0.5, 0.0995], ["In", "2h", 0.5, 0.5, 0.302]], "relaxed_in": "r²SCAN", "starting_structure": "a calculated one from the Alexandria database"}, "ground_state": {"method": "r²SCAN", "program": "our DFT code", "energy_above_hull_meV_per_atom": 43, "magnetic_order": "ferromagnetic", "kind_of_order_is_decided_in_this_method": false}, "notes_on_the_results": {"notes": ["The remaining notes are on the crystal's structure and ground state.", "The magnetic order is undecided, since the lowest states are too close to rank with confidence. DFT often gives a metal weak moments that the real one lacks, so this one's may not be real."]}, "run_times": {"this_property": ["Our DFT code, r²SCAN single point with Bader charges (10 atoms, 324 k-points, spin-polarised): 34 s on 16 vCPUs (AMD EPYC)."]}}